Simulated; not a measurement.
{"formula": "Rb3PrTb2Te6", "space_group": "C2/m", "property": "electric field gradients and quadrupole couplings", "method": {"name": "r²SCAN+rVV10", "program": "our DFT code", "known_error": "In our tests on 74 crystals, 83 quadrupole couplings of various elements lay typically 10% from the measured ones, and within 25% four times in five, though small ones can be far off."}, "notes": ["The gradients are for atoms at rest. Vzz is the tensor's principal value of largest size. A coupling is the size of eQVzz/h, for the isotope's tabulated quadrupole moment Q (Stone, IAEA, INDC(NDS)-0833, 2021). A site's number counts its element's sites in the structure's order.", "Spin–orbit coupling is left out, which can move the gradients at and beside Te. In our tests it moved some heavy elements' by next to nothing, and Bi's in Bi₂Se₃ by over half.", "Any hyperfine field from the 4f moments of Pr and Tb is left out.", "The remaining notes are on the crystal's structure and ground state.", "Pr and Tb are calculated as trivalent, with their 4f electrons held in the core, so those moments and levels are left out. Their PAW files are pslibrary's, regenerated with an added f projector that was set by agreement with VASP.", "The gap in r²SCAN+rVV10 is typically 20 to 30% too narrow, by our tests.", "With spin–orbit coupling a gap in r²SCAN+rVV10 is usually too narrow, so it needn't be nearer the real one than the gap without.", "The ground state's values with spin–orbit coupling are our DFT code's without it, plus the changes that VASP finds in r²SCAN, since our DFT code can't add it with our PAW files that hold 4f electrons in the core."], "caution": "The crystal's structure or ground state is in some doubt; see the notes after the results.", "values": {"sites": {"Rb1": {"Vzz_1e21_V_per_m2": -3.28, "asymmetry": 0.02, "Vzz_axis": "at 38° to its shortest bond (to Te)", "isotope": "87Rb", "quadrupole_coupling_size_MHz": 10.6, "highest_NQR_line_MHz": 5.3}, "Rb2": {"Vzz_1e21_V_per_m2": -3.21, "asymmetry": 0.04, "Vzz_axis": "at 44° to its shortest bond (to Te)", "isotope": "87Rb", "quadrupole_coupling_size_MHz": 10.3, "highest_NQR_line_MHz": 5.18}, "Pr": {"Vzz_1e21_V_per_m2": null}, "Tb": {"Vzz_1e21_V_per_m2": null}, "Te1": {"Vzz_1e21_V_per_m2": -1.4, "asymmetry": 0.56}, "Te2": {"Vzz_1e21_V_per_m2": -1.32, "asymmetry": 0.44}}}, "structure": {"cell": {"a": 7.869, "b": 13.63, "c": 8.841, "beta": 107.27}, "sites": [["Rb", "2a", 0, 0, 0], ["Rb", "4g", 0, 0.3361, 0], ["Pr", "2d", 0, 0.5, 0.5], ["Tb", "4h", 0, 0.1671, 0.5], ["Te", "4i", 0.2261, 0, 0.7039], ["Te", "8j", 0.2394, 0.3291, 0.7052]], "relaxed_in": "r²SCAN+rVV10", "starting_structure": "a calculated one from the Alexandria database"}, "ground_state": {"method": "r²SCAN+rVV10", "program": "our DFT code", "energy_above_hull_meV_per_atom": 2, "magnetic_order_without_4f_moments": "none"}, "notes_on_the_results": {"notes": ["In 10²¹ V/m², Vzz comes out as +1.31 (asymmetry 0.16) at Pr and +0.12 (asymmetry 0.68) at Tb. That isn't given as a value, since the 4f electrons are frozen as a round shell, which leaves out their own gradient.", "The remaining notes are on the crystal's structure and ground state.", "The ground state's band edges weren't searched for again with spin–orbit coupling, so its gap with that may be too wide."]}, "run_times": {"this_property": ["Our DFT code, r²SCAN+rVV10 single point with electric field gradients (12 atoms, 100 k-points): 16 s on 16 vCPUs (Intel Xeon)."]}}